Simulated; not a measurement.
{"formula": "Y2Sc2BiSb", "space_group": "I4mm", "property": "a calculation that gave no result", "of": {"calculation": "magnetocrystalline anisotropy", "settings": {"functional": "r2SCAN", "self-consistent": false}}, "method": {"name": "magnetocrystalline anisotropy, for the crystal as relaxed in r²SCAN+rVV10", "program": "dft"}, "notes": ["The remaining notes are on the crystal's structure and ground state.", "r²SCAN+rVV10 can give a metal moments that are too large, or that the real one lacks, and can choose the wrong order."], "structure": {"cell": {"a": 4.365, "c": 16.538}, "sites": [["Y", "2a", 0, 0, 0], ["Y", "2a", 0, 0, 0.3532], ["Sc", "4b", 0, 0.5, 0.1725], ["Bi", "2a", 0, 0, 0.8064], ["Sb", "2a", 0, 0, 0.5435]], "relaxed_in": "r²SCAN+rVV10", "starting_structure": "a calculated one from the Open Quantum Materials Database"}, "ground_state": {"method": "r²SCAN+rVV10", "program": "dft", "energy_above_hull_meV_per_atom": 22, "magnetic_order": "ferromagnetic"}, "notes_on_the_results": {"notes": ["The anisotropy is not settled, since the spins' response to spin–orbit coupling could not be solved."]}, "run_times": {"this_calculation": ["r²SCAN single point with force-theorem magnetic anisotropy, stopped by an error (6 atoms, 243 k-points, spin-polarised): 22 s on 16 vCPUs (AMD EPYC)."]}}